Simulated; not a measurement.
{"formula": "SrCaCuS3", "space_group": "Cmcm", "property": "Bader charges", "method": {"name": "r²SCAN, with Bader's analysis of the density", "program": "our DFT code", "known_error": "In our tests on over 100 crystals, our DFT code's and VASP's mean charges of an element differed by 0.01 e in the median, and by about 0.3 e at most, in perchlorates, where our DFT code's match a calculation with all the electrons."}, "notes": ["A Bader charge is not an oxidation state: in a salt it's usually smaller, and in an alloy it also counts how the atoms share the space.", "Our own script averages the atoms' charges, and gives any maximum of the density on a bond between two like atoms of a non-metal or metalloid to those atoms.", "Electrons between the atoms, as in an electride, count as an atom's unless the density has a maximum there.", "The remaining notes are on the crystal's structure and ground state.", "r²SCAN can give a metal moments that are too large, or that the real one lacks, and can choose the wrong order."], "caution": "The crystal's structure or ground state is in some doubt; see the notes after the results.", "structure": {"cell": {"a": 3.978, "b": 13.066, "c": 10.45}, "sites": [["Sr", "4c", 0, 0.2501, 0.25], ["Ca", "4a", 0, 0, 0], ["Cu", "4c", 0, 0.5232, 0.25], ["S", "4c", 0, 0.9243, 0.25], ["S", "8f", 0, 0.3631, 0.5846]], "relaxed_in": "r²SCAN", "starting_structure": "a calculated one from the Alexandria database"}, "values": {"mean_charges_e": {"Sr": 1.56, "Ca": 1.5, "Cu": 0.55, "S": -1.2}, "mean_basin_volumes_Å3": {"Sr": 19.1, "Ca": 12.8, "Cu": 13.2, "S": 30.2}}, "ground_state": {"method": "r²SCAN", "program": "our DFT code", "energy_above_hull_meV_per_atom": 108, "magnetic_order": "antiferromagnetic", "kind_of_order_is_decided_in_this_method": false}, "notes_on_the_results": {"notes": ["The remaining notes are on the crystal's structure and ground state.", "The magnetic order is undecided, since the lowest states are too close to rank with confidence.", "In its magnetic order, a distortion strains the crystal by up to 0.4% and shifts atoms by up to 0.02 Å, which is averaged out in the structure that is given."]}, "run_times": {"this_property": ["Our DFT code, r²SCAN single point with Bader charges (24 atoms, 216 k-points, spin-polarised): 75 s on 16 vCPUs (AMD EPYC)."]}}